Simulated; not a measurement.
{"series": "B adatoms on faces of Rh", "what_changes": "the face", "about": "These values are gathered from the members' own records, and the series may have further members that aren't given here. A pair of members is compared in the methods that have both. The methods disagree on it if two put it in opposite orders, each by more than any stated margin, and it's otherwise too close to tell if one is within that margin. Signs are counted likewise. A percentage is null where the mean size is within the margin. Agreement between methods doesn't show that they're right.", "quantities": [{"quantity": "barrier for hopping, in the easiest direction, in eV", "methods_and_checks": ["Plane-wave PAW in the DFT code. Sites and paths were searched on a learned potential that was corrected to each member's first method, and were converged in every semilocal one, while any hybrid's values are single points. A barrier for hopping is the highest saddle on the lowest route that was found from the adatom's lowest site to a copy of it, less that site's energy. On flat faces, mostly of metals, r²SCAN+rVV10's barriers have a median error of 26% against 87 measurements, which misses our mark of 20%."], "members": [{"member": "Rh(100)", "note": "Its own record lists a doubt.", "r²SCAN+rVV10": 1.344, "PBEsol": 1.384, "RPBE": 1.174}, {"member": "Rh(110)", "note": "Its own record lists a doubt.", "PBEsol": 0.395, "r²SCAN+rVV10": 0.453, "RPBE": 0.46}, {"member": "Rh(111)", "note": "Its own record lists a doubt.", "PBEsol": 0.509, "r²SCAN+rVV10": 0.495, "RPBE": 0.478}], "agreement": {"margin": 0.02, "all methods": {"on_each_member's_sign": {"agree": 3, "disagree": 0}, "on_each_pair's_order": {"agree": 2, "disagree": 0, "too_close_to_tell": 1}}, "PBEsol against r²SCAN+rVV10": {"on_each_member's_sign": {"agree": 3, "disagree": 0}, "on_each_pair's_order": {"agree": 3, "disagree": 0}, "mean_difference": -0.00133, "mean_absolute_difference_as_percent_of_the_mean_size": 4.9, "mean_absolute_difference_in_changes_between_members_as_percent_of_their_mean_size": 11.0}, "RPBE against r²SCAN+rVV10": {"on_each_member's_sign": {"agree": 3, "disagree": 0}, "on_each_pair's_order": {"agree": 2, "disagree": 0, "too_close_to_tell": 1}, "mean_difference": -0.06, "mean_absolute_difference_as_percent_of_the_mean_size": 8.5, "mean_absolute_difference_in_changes_between_members_as_percent_of_their_mean_size": 19.9}}}, {"quantity": "adsorption energy, in eV", "methods_and_checks": ["Plane-wave PAW in the DFT code. Sites and paths were searched on a learned potential that was corrected to each member's first method, and were converged in every semilocal one, while any hybrid's values are single points. An adsorption energy is from the clean slab and the free atom, and is negative where the atom binds. Against 26 measured adsorption energies of metal atoms, nearly all on metals, r²SCAN+rVV10's median error is 26% (0.53 eV; always guessing the measured median gives 15%), and it binds too strongly in 21. That misses our mark of 10%."], "members": [{"member": "Rh(100)", "note": "Its own record lists a doubt.", "r²SCAN+rVV10": -7.721, "PBEsol": -8.037, "RPBE": -7.11}, {"member": "Rh(110)", "note": "Its own record lists a doubt.", "PBEsol": -7.487, "r²SCAN+rVV10": -7.08, "RPBE": -6.576}, {"member": "Rh(111)", "note": "Its own record lists a doubt.", "PBEsol": -6.908, "r²SCAN+rVV10": -6.593, "RPBE": -6.041}], "agreement": {"margin": 0.02, "all methods": {"on_each_member's_sign": {"agree": 3, "disagree": 0}, "on_each_pair's_order": {"agree": 3, "disagree": 0}}, "PBEsol against r²SCAN+rVV10": {"on_each_member's_sign": {"agree": 3, "disagree": 0}, "on_each_pair's_order": {"agree": 3, "disagree": 0}, "mean_difference": -0.346, "mean_absolute_difference_as_percent_of_the_mean_size": 4.9, "mean_absolute_difference_in_changes_between_members_as_percent_of_their_mean_size": 8.2}, "RPBE against r²SCAN+rVV10": {"on_each_member's_sign": {"agree": 3, "disagree": 0}, "on_each_pair's_order": {"agree": 3, "disagree": 0}, "mean_difference": 0.556, "mean_absolute_difference_as_percent_of_the_mean_size": 7.8, "mean_absolute_difference_in_changes_between_members_as_percent_of_their_mean_size": 9.5}}}]}